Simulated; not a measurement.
{"formula": "TbB4", "space_group": "P4/mbm", "property": "relaxed structure and ground state", "method": {"name": "LDA", "program": "our DFT code", "in_general": "The crystal is relaxed with density functional theory in our DFT code, a plane-wave PAW code, using LDA, the local density approximation, with spin. DFT starts from a learned potential's guess (PET-MAD or PET-OMat) where that lies near the starting structure, and from the starting structure too where the guess goes far. A few collinear magnetic orders are tried wherever a moment survives, and the relaxation keeps the starting symmetry unless such an order lowers it. All this is at 0 K, for perfectly ordered crystals, without zero-point energy, spin–orbit coupling, a Hubbard U or long-range dispersion forces.", "caveats": ["Holding 4f in the core can leave false steps in formation energy against La and Lu, which keep it in the valence. We haven't measured them in LDA. A frozen 4f shell overstates the lanthanides' contraction. In our r²SCAN tests against measured cells, insulators' volumes were typically 2% too large with Pr or Nd and 1 to 2% too small with Dy to Tm, against 0.5% too large with Y, La or Lu.", "Its PAW files were made for PBE, and in tests two programs' LDA formation energies typically differed by 0.01 eV per atom, and by 0.02 in oxides.", "Our PAW files hold the 4f electrons of Tb in the core, as those of a trivalent ion, so its 4f moments and levels are left out unless a method treats that shell by name."]}, "notes": ["Tb is calculated as trivalent, with its 4f electrons held in the core, so their moment and levels are left out. Its PAW file is pslibrary's, regenerated by Quantum ESPRESSO 7.5's atomic code with an added f projector that was set by agreement with VASP.", "Holding 4f in the core can leave false steps in formation energy against La and Lu, which keep it in the valence. We haven't measured them in LDA. A frozen 4f shell overstates the lanthanides' contraction. In our r²SCAN tests against measured cells, insulators' volumes were typically 2% too large with Pr or Nd and 1 to 2% too small with Dy to Tm, against 0.5% too large with Y, La or Lu."], "values": {"volume_Å3_per_atom": 9.75, "density_g_per_cm3": 6.88, "formation_energy_eV_per_atom": -0.637, "band_gap_eV": 0.0, "magnetic_order_without_4f_moments": "none"}, "structure": {"cell": {"a": 7.015, "c": 3.965}, "sites": [["Tb", "4g", 0.1834, 0.6834, 0], ["B", "4e", 0, 0, 0.2036], ["B", "4h", 0.4129, 0.9129, 0.5], ["B", "8j", 0.0389, 0.176, 0.5]], "relaxed_in": "LDA", "starting_structure": "a measured one from the Crystallography Open Database", "before_relaxation": {"space_group": "P4/mbm", "cell": {"a": 7.12, "c": 4.031}, "sites": [["Tb", "4g", 0.183, 0.683, 0], ["B", "4e", 0, 0, 0.207], ["B", "4h", 0.418, 0.918, 0.5], ["B", "8j", 0.044, 0.176, 0.5]]}}, "measured": ["Measured at an unlisted temperature: a = 7.120 Å and c = 4.031 Å (Elf et al., Solid State Communications, 1981; COD 1511519). The relaxed volume is 4.5% smaller. In the measured cell, the relaxed fractional coordinates put every atom within 0.06 Å of its measured place."], "notes_on_the_results": {"notes": ["Relaxed TbB₄: space group P4/mbm, 20 atoms in the primitive cell, 9.75 Å³ per atom, 6.88 g/cm³", "Neighbours: Tb has 18 B at 2.69 to 3.02 Å and 5 Tb (4 at 3.63 and 1 at 3.64 Å). B1 has 5 B (1 at 1.61 and 4 at 1.73 Å) and 4 Tb at 2.69 Å. B2 has 3 B (2 at 1.70 and 1 at 1.73 Å) and 6 Tb (4 at 2.83 and 2 at 3.02 Å). B3 has 5 B (1 at 1.70, 2 at 1.73 and 2 at 1.79 Å) and 4 Tb (2 at 2.71 and 2 at 2.78 Å).", "Formation energy: −0.637 eV per atom, from hcp Tb (space group P6_3/mmc) and α-rhombohedral B (space group R-3m).", "Magnetism: no moments survive from a start with parallel spins. Tb's 4f moment is left out, since its 4f electrons are held in the core.", "Band gap (LDA): none, so it is a metal. Its electrons could fill whole bands, but these overlap the next by at least 0.93 eV. The density of states at the Fermi level, averaged over about 0.1 eV, is 0.09 per eV per atom."]}, "run_times": {"this_calculation": ["Our DFT code, LDA single point, 4 runs (20 atoms): from 8 s (160 k-points, light settings) to 19 s (48 k-points, spin-polarised) on 4 vCPUs (Intel Xeon), summing to 56 s.", "Our DFT code, LDA relaxation (20 atoms, 192 k-points, 6 steps): 8 s on 16 vCPUs (AMD EPYC).", "Our DFT code, LDA single point with band energies (20 atoms, 216 k-points, bands at 138 k-points): 17 s on 16 vCPUs (Intel Xeon).", "Together these used 10 vCPU-minutes."]}}